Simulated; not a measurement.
{"formula": "Ir2ZnGe", "space_group": "P4/mmm", "property": "Mössbauer parameters", "of": {"nucleus": "193Ir"}, "method": {"name": "r²SCAN", "program": "dft", "known_error": "These runs use's own PAW data, which differ from the ground state's."}, "notes": ["Spin–orbit coupling is left out, which can move the gradients at and beside Ir. In our tests it moved some heavy elements' by next to nothing, and Bi's in Bi₂Se₃ by over half."], "structure": {"cell": {"a": 3.021, "c": 6.068}, "sites": [["Ir", "2g", 0, 0, 0.2571], ["Zn", "1c", 0.5, 0.5, 0], ["Ge", "1d", 0.5, 0.5, 0.5]], "relaxed_in": "r²SCAN", "starting_structure": "a calculated one from the Alexandria database"}, "values": {"sites": {"Ir": {"isomer_shift_mm_per_s": -1.37, "quadrupole_splitting_mm_per_s": -0.08, "Vzz_1e21_V_per_m2": -0.49, "asymmetry": 0, "Vzz_axis": "along c"}}}, "ground_state": {"method": "r²SCAN", "program": "dft", "energy_above_hull_meV_per_atom": 114, "magnetic_order": "none"}, "notes_on_the_results": {"notes": ["The parameters are for atoms at rest. Velocities are for the γ ray of 73 keV. The splitting has the sign of eQVzz, for the ground level's tabulated quadrupole moment Q of +751 mb (Stone, IAEA, INDC(NDS)-0833, 2021).", "At Ir, a coarser mesh of k-points changes the quadrupole splitting by 0.01 mm/s.", "By Löwdin's projections in the DFT code, Ir's d orbitals hold 8.28 electrons, and dxy + dx²−y² − (dxz + dyz)/2 − dz² is −0.02, with z along the axis of Vzz. These counts move charge from anions to cations, so they compare only between sites with like neighbours, and to about 0.03 electron. A positive imbalance makes Vzz more positive, but uneven p orbitals, which aren't counted, often outweigh it.", "The isomer shift is against Ir metal, from the density at the nucleus by a straight line that is fitted to the measured shifts of 7 sites. So few sites make the known error itself unsure, and five of them are complex ions, which we calculated in salts of our own choice.", "The remaining notes are on the crystal's structure and ground state.", "Another structure of this formula, one built by analogy with a form of Rh₂ZnGe, in space group Fm-3m, lies 19 meV per atom below the crystal."]}, "run_times": {"this_property": ["r²SCAN single point with electric field gradients (4 atoms, 17,576 k-points): 2.2 min on 4 vCPUs (Intel Xeon).", "r²SCAN single point with electric field gradients on a coarser k-mesh as a check (4 atoms, 7,056 k-points): 79 s on 4 vCPUs (Intel Xeon).", "r²SCAN single point (4 atoms, 3,872 k-points): 26 s on 4 vCPUs (Intel Xeon).", "Together these used 16 vCPU-minutes."]}}